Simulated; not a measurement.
{"material": "amorphous Zr₃₈Ta₂₂Hf₂₀Ti₂₀ oxide", "family": "amorphous high-κ oxides", "design": {"base": "Zr", "second": "Ta", "second_percent": 22, "third": "Hf", "third_percent": 20, "fourth": "Ti", "fourth_percent": 20, "nitrogen": 0}, "nominal_atomic_percent": {"Hf": 6.43, "O": 67.85, "Ta": 7.07, "Ti": 6.43, "Zr": 12.22}, "method": "One cell of this glass, which learned potentials quenched from the melt and DFT then relaxed. One cell's values scatter about the glass's. Springs kept the hot anions from pairing. So fast a quench leaves more disorder than a real glass has, and the composition may really crystallise or unmix. VASP then calculated the cells in r²SCAN+rVV10 at one k-point, without spin. A cell counts as relaxed if no force is over 0.15 eV/Å. A learned potential proposes how the ions follow a strain or a field, and directions in which it slides are pinned. That can leave one cell's modulus a fifth too high. The moduli are Voigt's averages, an upper bound. Neighbours are counted within 1.32 times the cation's usual distance to its three nearest anions, and their means are over the cations. The mean bond length averages each kind of bond's median. The formation energy is from the elements' crystals and molecules, whose runs had their own cutoff and k-meshes, with no correction. The electrons' responses are plain r²SCAN's. The spectrum is of independent electrons on a finer mesh, with the empty bands raised by HSE06's shift. Tauc's line is fitted where α is 30,000 to 200,000 per cm, and no gap is given where it ends well below the cells' lowest transitions. The index is at 633 nm, from ε∞ in a finite field, with that spectrum's dispersion.", "check_against_measurements": {"summary": "Against measurements on dense films and bulk glasses of oxides and oxynitrides, this method's mean error, and its root-mean-square error in a change, were: density 1% low and 5% (45 cases); Young's modulus 18% low and 21% (29 cases); index 1% high and 3% (34 cases); dielectric constant κ 3% low and 37% (76 cases); Tauc gap 13% low and 23% (31 cases, and 1 with no value). Over amorphous materials of all sorts, they were 1% high and 2% for 50 bond lengths, and 1% high and 13% for 53 coordination numbers. No formation energy or thermal conductivity was compared.", "properties": {"density": {"bar": "met", "least_change_taken_as_resolved": "12%"}, "Young's modulus": {"bar": "missed, with an error in a change of 21% (23% among films), against a bar of 11% and 64% for predicting no change", "least_change_taken_as_resolved": "26%"}, "refractive index": {"bar": "missed, with an error in a change of 4.1% among films, against a bar of 3.5% and 19% for predicting no change", "least_change_taken_as_resolved": "7%"}, "dielectric constant κ": {"bar": "missed, with an error in a change of 37% (45% among films), against a bar of 15% and 90% for predicting no change", "least_change_taken_as_resolved": "57%"}, "Tauc gap": {"bar": "missed, with an error in a change of 23%, against a bar of 9% and 39% for predicting no change", "least_change_taken_as_resolved": "26%"}, "mean bond length": {"bar": "missed, with an error in a change of 2.7% among films, against a bar of 2% and 22% for predicting no change", "least_change_taken_as_resolved": "4%"}, "mean coordination number": {"bar": "missed, with an error in a change of 13% (15% among films), against a bar of 10% and 69% for predicting no change", "least_change_taken_as_resolved": "17%"}}}, "known_limit": "In the comparison with measurements, five of nine films with much La or Zr had a calculated κ of 1.6 to 1.8 times the measured one, though two of LaLuO₃ had a third too little. So a rise in κ that comes from adding either may not be real.", "atoms_in_the_cell": {"Hf": 6, "O": 68, "Ta": 8, "Ti": 6, "Zr": 12}, "density_g_per_cm3": 6.259, "youngs_modulus_gpa": 93.75, "mean_coordination": 5.781, "mean_bond_length_angstrom": 2.039, "formation_energy_ev_per_atom": -3.426, "bulk_modulus_gpa": 77.583, "shear_modulus_gpa": 36.096, "failures": [], "structure_from_the_learned_potential": {"cubic_cell_side_angstrom": 10.989, "positions_angstrom": {"Hf": [[3.953, 0.586, 2.427], [5.417, 2.232, 4.936], [8.616, 4.096, 3.958], [3.296, 6.521, 1.772], [6.739, 9.75, 4.127], [1.664, 9.387, 1.297]], "O": [[1.047, 7.106, 8.536], [4.122, 8.117, 0.665], [1.605, 4.36, 9.047], [3.379, 2.351, 1.122], [5.69, 0.921, 1.239], [7.187, 2.493, 3.937], [2.023, 8.987, 10.272], [6.453, 5.518, 7.203], [1.872, 1.199, 2.704], [6.98, 7.61, 4.803], [5.364, 4.497, 4.797], [5.914, 9.48, 6.043], [2.877, 4.59, 5.942], [2.803, 9.927, 3.178], [1.298, 6.672, 5.073], [5.34, 4.572, 10.717], [9.631, 10.346, 9.802], [4.359, 1.013, 6.425], [7.411, 2.57, 8.684], [8.746, 9.648, 7.443], [6.668, 8.095, 7.96], [4.657, 1.836, 9.365], [10.289, 5.282, 4.353], [1.95, 1.708, 8.059], [4.162, 10.277, 8.394], [7.169, 0.11, 9.0], [10.898, 8.646, 0.397], [1.766, 7.688, 2.347], [0.858, 3.578, 1.355], [3.084, 4.793, 2.692], [7.805, 9.134, 0.487], [9.424, 7.86, 2.882], [0.119, 10.437, 2.125], [3.337, 10.577, 0.609], [5.679, 3.137, 6.882], [3.937, 2.316, 3.631], [3.985, 7.245, 3.661], [10.503, 2.62, 9.757], [3.817, 7.73, 8.8], [8.102, 10.69, 2.747], [5.746, 9.148, 10.22], [1.876, 0.48, 5.558], [0.237, 3.94, 6.804], [8.208, 4.464, 0.102], [7.449, 5.374, 3.043], [9.28, 3.021, 2.454], [8.661, 1.694, 0.423], [9.801, 1.26, 7.571], [7.227, 6.727, 10.973], [8.536, 9.577, 5.092], [7.206, 0.952, 6.134], [4.597, 6.862, 6.185], [5.44, 6.3, 1.809], [9.258, 7.177, 6.241], [0.539, 9.116, 4.58], [3.94, 5.152, 8.287], [9.995, 0.844, 4.805], [2.567, 6.036, 10.968], [8.46, 3.748, 5.943], [6.417, 3.279, 1.559], [3.199, 9.183, 6.219], [5.495, 0.324, 3.834], [6.125, 8.739, 2.544], [1.191, 10.07, 7.984], [9.304, 7.726, 9.351], [8.85, 5.031, 8.539], [1.158, 3.277, 4.159], [10.435, 5.463, 10.873]], "Ta": [[2.579, 0.12, 7.217], [2.501, 6.094, 9.152], [2.207, 3.139, 2.519], [1.122, 4.698, 5.363], [4.75, 8.424, 7.2], [6.099, 8.065, 0.807], [7.59, 4.099, 7.509], [8.916, 0.262, 6.244]], "Ti": [[4.683, 4.908, 6.687], [0.718, 3.017, 8.352], [3.83, 9.445, 10.142], [6.609, 4.964, 0.915], [8.969, 5.995, 10.085], [7.835, 8.244, 6.415]], "Zr": [[5.014, 2.606, 0.115], [8.909, 1.212, 9.46], [7.495, 1.549, 2.126], [5.783, 6.251, 3.975], [2.506, 8.326, 4.489], [10.318, 7.378, 4.58], [0.702, 0.158, 4.01], [7.793, 9.203, 9.372], [0.162, 8.814, 9.303], [9.999, 3.532, 0.573], [9.423, 9.349, 1.665], [5.752, 1.204, 7.927]]}}, "structure_relaxed_by_dft": {"cubic_cell_side_angstrom": 10.979, "positions_angstrom": {"Hf": [[3.965, 0.58, 2.428], [5.42, 2.229, 4.936], [8.605, 4.084, 3.966], [3.275, 6.519, 1.791], [6.76, 9.744, 4.098], [1.687, 9.358, 1.276]], "O": [[1.044, 7.092, 8.532], [4.058, 8.131, 0.677], [1.609, 4.353, 9.055], [3.42, 2.361, 1.13], [5.708, 0.912, 1.244], [7.195, 2.495, 3.943], [2.016, 9.052, 10.225], [6.467, 5.504, 7.192], [1.899, 1.2, 2.698], [6.989, 7.614, 4.753], [5.341, 4.477, 4.806], [5.936, 9.453, 6.026], [2.858, 4.629, 5.958], [2.804, 9.916, 3.14], [1.27, 6.694, 5.061], [5.328, 4.571, 10.744], [9.593, 10.31, 9.883], [4.343, 1.018, 6.419], [7.379, 2.555, 8.722], [8.75, 9.615, 7.451], [6.641, 8.079, 7.949], [4.626, 1.807, 9.351], [10.265, 5.3, 4.332], [1.942, 1.706, 8.03], [4.168, 10.26, 8.365], [7.161, 0.083, 8.995], [10.93, 8.582, 0.384], [1.738, 7.672, 2.367], [0.893, 3.559, 1.345], [3.097, 4.807, 2.74], [7.735, 9.121, 0.5], [9.4, 7.912, 2.813], [0.147, 10.445, 2.067], [3.355, 10.597, 0.597], [5.679, 3.127, 6.891], [3.948, 2.316, 3.628], [3.97, 7.258, 3.665], [10.491, 2.615, 9.746], [3.799, 7.717, 8.792], [8.11, 10.667, 2.74], [5.713, 9.117, 10.196], [1.864, 0.469, 5.514], [0.223, 3.93, 6.798], [8.211, 4.454, 0.12], [7.413, 5.347, 3.049], [9.297, 3.02, 2.472], [8.686, 1.674, 0.446], [9.776, 1.234, 7.588], [7.213, 6.72, 10.978], [8.552, 9.552, 5.09], [7.196, 0.941, 6.131], [4.625, 6.849, 6.174], [5.418, 6.317, 1.817], [9.246, 7.166, 6.21], [0.517, 9.137, 4.54], [3.952, 5.145, 8.297], [9.97, 0.859, 4.801], [2.559, 6.028, 10.973], [8.473, 3.721, 5.957], [6.441, 3.264, 1.558], [3.212, 9.187, 6.196], [5.504, 0.334, 3.847], [6.026, 8.806, 2.524], [1.184, 10.05, 7.939], [9.279, 7.709, 9.358], [8.859, 4.993, 8.553], [1.165, 3.278, 4.159], [10.43, 5.47, 10.893]], "Ta": [[2.578, 0.123, 7.173], [2.506, 6.09, 9.155], [2.243, 3.137, 2.53], [1.102, 4.714, 5.355], [4.75, 8.423, 7.195], [6.051, 8.055, 0.821], [7.589, 4.073, 7.519], [8.91, 0.247, 6.24]], "Ti": [[4.682, 4.899, 6.695], [0.722, 3.022, 8.345], [3.825, 9.468, 10.134], [6.617, 4.965, 0.946], [8.962, 5.983, 10.095], [7.83, 8.231, 6.41]], "Zr": [[5.046, 2.593, 0.102], [8.903, 1.196, 9.47], [7.512, 1.552, 2.137], [5.751, 6.248, 3.992], [2.484, 8.336, 4.477], [10.282, 7.405, 4.526], [0.679, 0.179, 3.963], [7.758, 9.16, 9.381], [0.166, 8.804, 9.274], [10.021, 3.526, 0.585], [9.434, 9.376, 1.558], [5.745, 1.181, 7.931]]}}, "run_times": ["melt and quench on the learned potential PET-MAD-S 1.6 (with VASP's single points, to correct its pressure), 6 runs (99 to 102 atoms): 8,467 to 10,363 s each on 4 vCPUs (AMD EPYC).", "r²SCAN+rVV10 relaxation in VASP, 6 runs (99 to 102 atoms): 965 to 3,330 s each on 16 vCPUs (AMD EPYC).", "r²SCAN response to a field in VASP, 4 runs (99 to 102 atoms): 1,936 to 3,103 s each on 16 vCPUs (AMD EPYC).", "r²SCAN+rVV10 force constants in VASP, 4 runs (99 to 102 atoms): 523 to 847 s each on 16 vCPUs (AMD EPYC, Intel Xeon).", "r²SCAN+rVV10 elastic constants in VASP, 6 runs (99 to 102 atoms): 1,116 to 2,009 s each on 16 vCPUs (AMD EPYC, Intel Xeon).", "HSE06 levels in VASP, 4 runs (99 to 102 atoms): 217 to 370 s each on 16 vCPUs (AMD EPYC, Intel Xeon).", "r²SCAN optical spectrum in VASP, 4 runs (99 to 102 atoms): 665 to 1,601 s each on 16 vCPUs (AMD EPYC, Intel Xeon).", "r²SCAN response to a field in VASP (again, by damped steps, as the Born charges had missed their sum rule) (99 atoms): 2,798 s on 16 vCPUs (AMD EPYC)."]}